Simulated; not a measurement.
{"formula": "Dy2Tc2O7", "space_group": "Fd-3m", "property": "band gap and magnetic moments under pressure", "method": {"name": "r²SCAN, from cells of slightly less and more volume with the shape and atoms relaxed, at 0 K", "program": "our DFT code", "known_error": "In our tests of r²SCAN on nine mostly stiff crystals without moments, the gap's dE/d ln V was on average 1.0 eV from the measured one and its dE/dP 7 meV per GPa, though a soft crystal's error per GPa can be many times that, and those tests say nothing of a magnet's slopes; none of those tests used our PAW files with 4f in the core."}, "notes": ["With 4f held in the core, the band edges are those of the other electrons, and the real crystal may have a 4f level between them.", "The remaining notes are on the crystal's structure and ground state.", "Dy is calculated as trivalent, with its 4f electrons held in the core, so their moment and levels are left out. Its PAW file is pslibrary's, regenerated with an added f projector that was set by agreement with VASP.", "r²SCAN can choose the wrong magnetic order, or give one to a crystal that really has none."], "caution": "The crystal's structure or ground state is in some doubt; see the notes after the results.", "values": {"gap_slope_with_pressure_meV_per_GPa": -7.1, "gap_slope_with_log_volume_eV": 1.46, "least_direct_gap_slope_with_log_volume_eV": 2.11, "log_moment_slope_with_log_volume": 0.22, "hydrostatic_bulk_modulus_GPa": 207}, "structure": {"origin_choice": 2, "cell": {"a": 10.21}, "sites": [["Dy", "16c", 0, 0, 0], ["Tc", "16d", 0.5, 0.5, 0.5], ["O", "8a", 0.125, 0.125, 0.125], ["O", "48f", 0.4132, 0.125, 0.125]], "relaxed_in": "r²SCAN", "starting_structure": "a calculated one from the Materials Project"}, "ground_state": {"method": "r²SCAN", "program": "our DFT code", "energy_above_hull_meV_per_atom": 0, "band_gap_eV": 1.5, "magnetic_order_without_4f_moments": "antiferromagnetic"}, "notes_on_the_results": {"notes": ["With 2% less and more volume (steps of 0.02 in ln V), and the shape and atoms relaxed, in the same magnetic order, the pressure changes by +4.32 and −3.96 GPa, which is a bulk modulus of 207 GPa.", "The r²SCAN gap changes by −30 meV when squeezed and by +28 meV when stretched, so dE/d ln V is 1.46 eV and dE/dP is −7.1 meV per GPa.", "The least direct gap changes by −44 meV when squeezed and by +41 meV when stretched, so its dE/d ln V is 2.11 eV and its dE/dP is −10.2 meV per GPa.", "The integral of the spin density's size, which is 0.50 μB per atom, changes by −0.45% when squeezed and by +0.42% when stretched, so d ln m/d ln V is 0.22.", "The remaining notes are on the crystal's structure and ground state.", "In its magnetic order, a distortion shifts atoms by up to 0.01 Å, which is averaged out in the structure that is given.", "Without a U, the gap in r²SCAN of a compound with moments on an open d shell can be several times too narrow."]}, "run_times": {"this_property": ["Our DFT code, r²SCAN relaxation in a fixed cell, 5 runs (44 atoms, 72 k-points, spin-polarised): from 46 s to 1.8 min (both of those: 2 steps) on 16 vCPUs (AMD EPYC), summing to 6.2 min.", "Our DFT code, r²SCAN single point with band energies, 3 runs (44 atoms, 72 k-points, bands at 21 k-points, spin-polarised): 43 to 70 s each on 16 vCPUs (AMD EPYC), summing to 2.7 min.", "Together these used 2.4 vCPU-hours."]}}